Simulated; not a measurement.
{"formula": "BaMo2(P2O7)2", "space_group": "C2/c", "property": "surface energy and band edges", "of": {"face": "(1 0 0)", "terminations": ["O, with O at 0.30 Å, half a plane of O at 0.54 Å and P at 0.95 Å beneath it as cut", "half a plane of O, with O at 1.36 Å beneath it as cut"]}, "method": {"name": "r²SCAN+U (U = 2.7 eV on Mo) on a slab", "program": "dft"}, "notes": ["The cut isn't flat, but goes round some atoms.", "The slab's two sides differ, so its energy and stress are their means, and any pair of numbers is in the order of the terminations.", "With a U, the d or f electrons at a face may have several states, and no other was sought.", "The slab is bare and stoichiometric. A learned potential (PET-OMat) chose its cut.", "The remaining notes are on the crystal's structure and ground state.", "The gap in r²SCAN+U may be too narrow, but a U on Mo or W can also open a gap in a crystal that is really a metal.", "r²SCAN+U can choose the wrong magnetic order, or give one to a crystal that really has none."], "caution": "Some of these results are doubtful; see the notes after them.", "structure": {"cell": {"a": 10.884, "b": 10.68, "c": 9.871, "beta": 103.68}, "sites": [["Ba", "4c", 0.25, 0.25, 0], ["Mo", "4a", 0, 0, 0], ["Mo", "4e", 0, 0.4507, 0.25], ["P", "8f", 0.055, 0.3086, 0.5588], ["P", "8f", 0.2239, 0.0454, 0.301], ["O", "8f", 0.0154, 0.1783, 0.5937], ["O", "8f", 0.0379, 0.402, 0.9018], ["O", "8f", 0.0632, 0.3193, 0.4093], ["O", "8f", 0.1342, 0.0859, 0.1659], ["O", "8f", 0.1622, 0.0131, 0.4182], ["O", "8f", 0.1851, 0.4405, 0.2125], ["O", "8f", 0.1917, 0.3291, 0.6609]], "relaxed_in": "r²SCAN+U (U = 2.7 eV on Mo)", "starting_structure": "a measured one from the Crystallography Open Database", "slab": {"atoms": 126, "thickness_A": 15.9, "surface_cell": {"a": 9.87, "b": 10.68, "gamma": 90.0}}}, "values": {"mean_surface_energy_J_per_m2": null, "ionisation_energy_eV": null, "electron_affinity_eV": null}, "ground_state": {"method": "r²SCAN+U", "program": "dft", "energy_above_hull_meV_per_atom": 0, "magnetic_order": "ferrimagnetic", "kind_of_order_is_decided_in_this_method": false}, "notes_on_the_results": {"notes": ["Those differ slightly, which adds to the error of any difference between the runs, and can by itself fail a check.", "As cut, the slab has an electric field inside, from a polar cut or from charge that passes between its sides, and it wasn't relaxed. Another termination of this face needn't have one. Such a field tilts a slab's levels, and makes its energy depend on its thickness. So its figures are unreliable, and none is given as a value.", "The cut breaks 5.7 Mo–O (2.11 to 2.14 Å), 3.8 Ba–O (2.80 to 2.92 Å) and 1.9 P–O (1.62 Å) bonds per nm², besides 1.9 Ba–O (3.36 Å) contacts, for the two new faces together.", "The remaining notes are on the crystal's structure and ground state.", "The magnetic order is undecided, since the lowest states are too close to rank with confidence.", "The gap depends on the order: in r²SCAN+U and on the same k-points, another state, with opposed spins and no net moment, has a gap that is 0.08 eV wider."], "on_the_method": {"known_error": "None applies, since it gives no value."}}, "run_times": {"this_property": ["The learned potential PET-OMat, first guess at the structure, which DFT may not use (42 atoms): 14 s on 4 vCPUs (AMD EPYC).", "The learned potential PET-OMat, screening and relaxations of candidate slabs, 6 runs: from 11 s (at most 96 atoms) to 9.6 min (at most 96 atoms, 7 faces) on 16 vCPUs, summing to 29 min.", "r²SCAN+U relaxation in a fixed cell, 5 runs (spin-polarised, cell with vacuum): from 2.5 min (84 atoms, 4 k-points, 8 steps) to 15 min (126 atoms, 6 k-points, 10 steps) on 16 vCPUs (AMD EPYC), summing to 41 min.", "r²SCAN+U single point, 20 runs (spin-polarised): from 16 s (42 atoms, 20 k-points) to 51 min (126 atoms, 36 k-points, cell with vacuum) on 16 vCPUs (AMD EPYC), summing to 2.7 h.", "r²SCAN+U single point, 2 runs (210 atoms, 25 k-points, spin-polarised, cell with vacuum): 30 to 32 min each on 32 vCPUs (AMD EPYC).", "r²SCAN+U single point with band energies, 4 runs (spin-polarised): from 18 s (42 atoms, 12 k-points, bands at 1 k-point) to 20 min (126 atoms, 30 k-points, bands at 14 k-points, cell with vacuum) on 16 vCPUs (AMD EPYC), summing to 28 min.", "HSE06 single point, 3 runs (spin-polarised): from 59 s (42 atoms, 12 k-points) to 8.6 min (84 atoms, 4 k-points, cell with vacuum) on 16 vCPUs (AMD EPYC), summing to 16 min.", "PBEsol+U single point (42 atoms, 9 k-points, spin-polarised): 22 s on 4 vCPUs (AMD EPYC).", "HSE06 single point (42 atoms, 12 k-points, spin-polarised): 22 min on 16 vCPUs (Intel Xeon).", "Together these used 113 vCPU-hours.", "These runs were for 5 cuts of its faces together."]}}